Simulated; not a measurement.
{"formula": "AgSe6I2", "space_group": "P-1", "property": "Bader charges", "method": {"name": "r²SCAN+rVV10, with Bader's analysis of the density", "program": "our DFT code", "known_error": "In our tests on over 100 crystals, our DFT code's and VASP's mean charges of an element differed by 0.01 e in the median, and by about 0.3 e at most, in perchlorates, where our DFT code's match a calculation with all the electrons."}, "notes": ["A Bader charge is not an oxidation state: in a salt it's usually smaller, and in an alloy it also counts how the atoms share the space.", "Our own script averages the atoms' charges, and gives any maximum of the density on a bond between two like atoms of a non-metal or metalloid to those atoms.", "Electrons between the atoms, as in an electride, count as an atom's unless the density has a maximum there.", "The values leave out spin–orbit coupling."], "values": {"mean_charges_e": {"Ag": 0.41, "Se": 0.04, "I": -0.34}, "mean_basin_volumes_Å3": {"Ag": 19.2, "Se": 26.7, "I": 39.9}}, "structure": {"cell": {"a": 4.32, "b": 7.938, "c": 8.301, "alpha": 113.63, "beta": 90.29, "gamma": 95.68}, "sites": [["Ag", "1a", 0, 0, 0], ["Se", "2i", 0.1034, 0.4826, 0.7565], ["Se", "2i", 0.137, 0.7739, 0.4879], ["Se", "2i", 0.1538, 0.2881, 0.2951], ["I", "2i", 0.4698, 0.1735, 0.8605]], "relaxed_in": "r²SCAN+rVV10", "starting_structure": "a calculated one from the Alexandria database"}, "ground_state": {"method": "r²SCAN+rVV10", "program": "our DFT code", "energy_above_hull_meV_per_atom": 28, "magnetic_order": "none"}, "run_times": {"this_property": ["Our DFT code, r²SCAN+rVV10 single point with Bader charges (9 atoms, 360 k-points): 68 s on 16 vCPUs (Intel Xeon)."]}}